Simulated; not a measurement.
{"formula": "Rb2KPuBr6", "space_group": "P2_1/c", "property": "effective masses", "method": {"name": "r²SCAN+rVV10 without spin–orbit coupling or phonons, as the bare bands' conductivity masses, averaged over each edge's carriers at 300 K", "program": "The DFT code and BoltzTraP2 26.3.1"}, "notes": ["A carrier's mass is the harmonic mean over directions.", "The distance to the next band is the least at one k-point, among the states within 0.1 eV of the edge.", "A density-of-states mass is that of one band with both spins which would hold as many carriers.", "The moments are held in their order, which a real crystal may have lost at 300 K. Another order, even of nearly the same energy, can halve or double a heavy mass.", "Values are capped at 50 mₑ. A heavier mass is only rough, and the interpolation's noise can make it far too light.", "In reality an actinide's 5f bands are much changed by spin–orbit coupling and by correlation, which are left out, so the figures for any edge that is made of them are only a rough guide.", "Coordinates of k are in the reciprocal axes of the conventional cell.", "The remaining notes are on the crystal's structure and ground state.", "A partly filled 5f shell has several states in r²SCAN, and a calculation can end in one that is up to 0.1 eV per atom above the lowest, with another gap and another ranking of the magnetic orders.", "r²SCAN puts the filled 5f levels of plutonium too high and the empty ones too low, so the real gap may be much wider than r²SCAN's, as it was by 1.5 to 2 eV in our tests of three dioxides.", "With spin–orbit coupling a gap in r²SCAN+rVV10 is usually too narrow, so it needn't be nearer the real one than the gap without.", "r²SCAN+rVV10 can choose the wrong magnetic order, or give one to a crystal that really has none."], "caution": "Some of these results are doubtful; see the notes after them.", "values": {"electron_mass_mₑ": "over 50", "electron_masses_by_direction_mₑ": {"at 9° from c": "over 50", "at 9° from the normal to the bc plane": "over 50", "along b": "over 50"}, "electron_density_of_states_mass_mₑ": 20, "effective_density_of_conduction_states_at_300_K_per_cm3": 2.3e+21, "conduction_bottom_at": "zone-boundary point k = (0.5, 0, 0)", "distance_to_the_next_conduction_band_of_its_spin_eV": 0.0, "distance_to_the_conduction_bottom_of_the_other_spin_eV": 1.67, "hole_mass_mₑ": "over 50", "hole_masses_by_direction_mₑ": {"at 17° from the normal to the ab plane": "over 50", "along b": "over 50", "at 17° from a": "over 50"}, "hole_density_of_states_mass_mₑ": 22, "effective_density_of_valence_states_at_300_K_per_cm3": 2.6e+21, "valence_top_at": "Γ", "distance_to_the_next_valence_band_of_its_spin_eV": 0.0, "distance_to_the_valence_top_of_the_other_spin_eV": 1.93}, "structure": {"cell": {"a": 7.684, "b": 8.566, "c": 13.537, "beta": 123.04}, "sites": [["Rb", "4e", 0.2115, 0.0907, 0.7494], ["K", "2a", 0, 0, 0], ["Pu", "2d", 0.5, 0, 0.5], ["Br", "4e", 0.14, 0.1735, 0.4479], ["Br", "4e", 0.2758, 0.7077, 0.4383], ["Br", "4e", 0.3829, 0.0392, 0.2619]], "relaxed_in": "r²SCAN+rVV10", "starting_structure": "a calculated one from the Alexandria database"}, "ground_state": {"method": "r²SCAN+rVV10", "program": "dft", "energy_above_hull_meV_per_atom": 27, "magnetic_order": "ferromagnetic", "kind_of_order_is_decided_in_this_method": false}, "notes_on_the_results": {"notes": ["Electrons, whose edge lies at the zone-boundary point k = (0.5, 0, 0): 98 mₑ at 9° from c, 160 at 9° from the normal to the bc plane and 190 along b, with a harmonic mean of 140. Their density-of-states mass, that of one band with both spins which would hold as many carriers as all their valleys do, is 20.2 mₑ. Two bands of one spin meet at the edge, to within 5 meV. The other spin's edge lies about 1.67 eV higher.", "The valence band comes within 0.02 eV of its top at the zone-boundary point k = (0.5, 0, 0) too.", "Holes, whose edge lies at Γ: 80000 mₑ at 17° from the normal to the ab plane, 94000 along b and over 100000 at 17° from a, with a harmonic mean of over 100000. Their band comes within 0.02 eV of that edge at the zone-boundary point k = (0.5, 0, 0), where the gap counts as direct. Their density-of-states mass, that of one band with both spins which would hold as many carriers as all their valleys do, is 21.9 mₑ. Two bands of one spin meet at the edge, to within 5 meV. The other spin's edge lies about 1.93 eV lower.", "HSE06 puts a band edge in another valley, so the masses may differ from these.", "The gap of these bands, 1.13 eV, is well under HSE06's, 3.58, so their edges may be other states than the real ones, or have other shapes.", "The interpolation failed our checks on a uniform k-mesh of 72 points, so these masses are from one of 200, with any finer points near the band edges.", "The remaining notes are on the crystal's structure and ground state.", "The ground state's moments on plutonium are the spins alone, without the orbital moments that spin–orbit coupling brings. The real moments on plutonium, and their order, may be quite different, or they may vanish.", "The magnetic order is undecided, since the lowest states are too close to rank with confidence."], "on_the_method": {"known_error": "We have no test on magnets or on bands as narrow as its electrons' and holes', whose masses depend strongly on the functional, and whose real carriers often hop as small polarons."}}, "run_times": {"this_property": ["r²SCAN+rVV10 single point with band energies, 9 runs (20 atoms, 64 k-points, spin-polarised): from 4.2 min (bands at 63 k-points) to 18 min (bands at 320 k-points) on 16 vCPUs, summing to 89 min.", "BoltzTraP2, band interpolation and Boltzmann transport, 2 runs (20 atoms, 10 bands): 4 s (25 irreducible k-points) and 4 s (162 irreducible k-points) on 4 vCPUs.", "Together these used 24 vCPU-hours."]}}